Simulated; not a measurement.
{"series": "On the (10-14) face of a dichloride of the CdCl₂ type, a metal atom takes 2 tfac in exchange for the surface's halide", "what_changes": "the compound", "about": "These values are gathered from the members' own records, and the series may have further members that aren't given here. A pair of members is compared in the methods that have both. The methods disagree on it if two put it in opposite orders, each by more than any stated margin, and it's otherwise too close to tell if one is within that margin. Signs are counted likewise. A percentage is null where the mean size is within the margin. Agreement between methods doesn't show that they're right.", "quantities": [{"quantity": "the energy to take up the last ligand from its acid, in eV", "methods_and_checks": ["A model of a step in thermal atomic layer etching. Materials and reagents are varied systematically, so this pair needn't be a known or workable etch. Each value is the energy of its equation's right side less the left, so a large positive one is a very unfavourable step. What isn't in square brackets is a gas. Each gas is the one written molecule, though some would condense or form dimers, as those of Al and Ga do strongly. Plane-wave PAW DFT, with no zero-point terms. Learned potentials proposed the structures, r²SCAN+rVV10 converged them, and any other method is a single point on those. RPBE has no dispersion term, so can put a state that dispersion binds, as it does a large adsorbed molecule, far too high. This sort missed our check against the temperatures at which chlorosilanes and TiCl₄ begin to etch fluoride powders, which tests only an order. Over 17 cases, the energy of an atom's whole removal from one flat face in r²SCAN+rVV10 put 28 of 38 like pairs (74%) in the measured order, where the mark was 75% and chance gives 50%. Those cases rest on seven slabs, and no other ligand or sort of surface was tested. With two or more ligands on the atom, one search alone can miss a far lower form. "], "members": [{"member": "MgCl₂", "note": "[Mg with 1 tfac] + Htfac → [Mg with 2 tfac] + HCl. tfac is trifluoroacetylacetonate.", "r²SCAN+rVV10": -0.23, "HSE06-D3(BJ)": -0.04, "rev-vdW-DF2": -0.13, "RPBE": 0.73, "ωB97M-V": -0.3}, {"member": "NiCl₂", "note": "[Ni with 1 tfac] + Htfac → [Ni with 2 tfac] + HCl. tfac is trifluoroacetylacetonate. HSE06-D3(BJ) is less sure here.", "r²SCAN+rVV10": 0.16, "HSE06-D3(BJ)": 0.37, "rev-vdW-DF2": 0.33, "RPBE": 1.01, "ωB97M-V": 0.1}], "agreement": {"margin": 0.03, "all methods but RPBE": {"on_each_member's_sign": {"agree": 2, "disagree": 0}, "on_each_pair's_order": {"agree": 1, "disagree": 0}}, "all methods": {"on_each_member's_sign": {"agree": 1, "disagree": 1}, "on_each_pair's_order": {"agree": 1, "disagree": 0}}, "HSE06-D3(BJ) against r²SCAN+rVV10": {"on_each_member's_sign": {"agree": 2, "disagree": 0}, "on_each_pair's_order": {"agree": 1, "disagree": 0}, "mean_difference": 0.2, "mean_absolute_difference_as_percent_of_the_mean_size": 102.6, "mean_absolute_difference_in_changes_between_members_as_percent_of_their_mean_size": 5.1}, "rev-vdW-DF2 against r²SCAN+rVV10": {"on_each_member's_sign": {"agree": 2, "disagree": 0}, "on_each_pair's_order": {"agree": 1, "disagree": 0}, "mean_difference": 0.135, "mean_absolute_difference_as_percent_of_the_mean_size": 69.2, "mean_absolute_difference_in_changes_between_members_as_percent_of_their_mean_size": 17.9}, "ωB97M-V against r²SCAN+rVV10": {"on_each_member's_sign": {"agree": 2, "disagree": 0}, "on_each_pair's_order": {"agree": 1, "disagree": 0}, "mean_difference": -0.065, "mean_absolute_difference_as_percent_of_the_mean_size": 33.3, "mean_absolute_difference_in_changes_between_members_as_percent_of_their_mean_size": 2.6}, "RPBE against r²SCAN+rVV10": {"on_each_member's_sign": {"agree": 1, "disagree": 1}, "on_each_pair's_order": {"agree": 1, "disagree": 0}, "mean_difference": 0.905, "mean_absolute_difference_as_percent_of_the_mean_size": 464.1, "mean_absolute_difference_in_changes_between_members_as_percent_of_their_mean_size": 28.2}}}, {"quantity": "the energy for the atom to leave with its ligands, in eV", "methods_and_checks": ["A model of a step in thermal atomic layer etching. Materials and reagents are varied systematically, so this pair needn't be a known or workable etch. Each value is the energy of its equation's right side less the left, so a large positive one is a very unfavourable step. What isn't in square brackets is a gas. Each gas is the one written molecule, though some would condense or form dimers, as those of Al and Ga do strongly. Plane-wave PAW DFT, with no zero-point terms. Learned potentials proposed the structures, r²SCAN+rVV10 converged them, and any other method is a single point on those. RPBE has no dispersion term, so can put a state that dispersion binds, as it does a large adsorbed molecule, far too high. This sort missed our check against the temperatures at which chlorosilanes and TiCl₄ begin to etch fluoride powders, which tests only an order. Over 17 cases, the energy of an atom's whole removal from one flat face in r²SCAN+rVV10 put 28 of 38 like pairs (74%) in the measured order, where the mark was 75% and chance gives 50%. Those cases rest on seven slabs, and no other ligand or sort of surface was tested. With two or more ligands on the atom, one search alone can miss a far lower form. "], "members": [{"member": "MgCl₂", "note": "[Mg with 2 tfac] → [vacancy] + Mg(tfac)₂.", "r²SCAN+rVV10": 2.44, "HSE06-D3(BJ)": 2.35, "rev-vdW-DF2": 2.09, "RPBE": -0.11, "ωB97M-V": 2.56}, {"member": "NiCl₂", "note": "[Ni with 2 tfac] → [vacancy] + Ni(tfac)₂. In r²SCAN+rVV10 another spin of Ni(tfac)₂ lies within 0.3 eV, which the other methods didn't calculate and may prefer. The Ni ion's spin changes, on which methods differ much. HSE06-D3(BJ) is less sure here.", "r²SCAN+rVV10": 2.3, "HSE06-D3(BJ)": 2.25, "rev-vdW-DF2": 1.15, "RPBE": -0.85, "ωB97M-V": 2.7}], "agreement": {"margin": 0.03, "all methods but RPBE": {"on_each_member's_sign": {"agree": 2, "disagree": 0}, "on_each_pair's_order": {"agree": 0, "disagree": 1}}, "all methods": {"on_each_member's_sign": {"agree": 0, "disagree": 2}, "on_each_pair's_order": {"agree": 0, "disagree": 1}}, "HSE06-D3(BJ) against r²SCAN+rVV10": {"on_each_member's_sign": {"agree": 2, "disagree": 0}, "on_each_pair's_order": {"agree": 1, "disagree": 0}, "mean_difference": -0.07, "mean_absolute_difference_as_percent_of_the_mean_size": 3.0, "mean_absolute_difference_in_changes_between_members_as_percent_of_their_mean_size": 28.6}, "rev-vdW-DF2 against r²SCAN+rVV10": {"on_each_member's_sign": {"agree": 2, "disagree": 0}, "on_each_pair's_order": {"agree": 1, "disagree": 0}, "mean_difference": -0.75, "mean_absolute_difference_as_percent_of_the_mean_size": 31.6, "mean_absolute_difference_in_changes_between_members_as_percent_of_their_mean_size": 571.4}, "ωB97M-V against r²SCAN+rVV10": {"on_each_member's_sign": {"agree": 2, "disagree": 0}, "on_each_pair's_order": {"agree": 0, "disagree": 1}, "mean_difference": 0.26, "mean_absolute_difference_as_percent_of_the_mean_size": 11.0, "mean_absolute_difference_in_changes_between_members_as_percent_of_their_mean_size": 200.0}, "RPBE against r²SCAN+rVV10": {"on_each_member's_sign": {"agree": 0, "disagree": 2}, "on_each_pair's_order": {"agree": 1, "disagree": 0}, "mean_difference": -2.85, "mean_absolute_difference_as_percent_of_the_mean_size": 120.3, "mean_absolute_difference_in_changes_between_members_as_percent_of_their_mean_size": 428.6}}}, {"quantity": "the energy of the whole removal from this site, in eV", "methods_and_checks": ["A model of a step in thermal atomic layer etching. Materials and reagents are varied systematically, so this pair needn't be a known or workable etch. Each value is the energy of its equation's right side less the left, so a large positive one is a very unfavourable step. What isn't in square brackets is a gas. Each gas is the one written molecule, though some would condense or form dimers, as those of Al and Ga do strongly. Plane-wave PAW DFT, with no zero-point terms. Learned potentials proposed the structures, r²SCAN+rVV10 converged them, and any other method is a single point on those. RPBE has no dispersion term, so can put a state that dispersion binds, as it does a large adsorbed molecule, far too high. This sort missed our check against the temperatures at which chlorosilanes and TiCl₄ begin to etch fluoride powders, which tests only an order. Over 17 cases, the energy of an atom's whole removal from one flat face in r²SCAN+rVV10 put 28 of 38 like pairs (74%) in the measured order, where the mark was 75% and chance gives 50%. Those cases rest on seven slabs, and no other ligand or sort of surface was tested. With two or more ligands on the atom, one search alone can miss a far lower form. "], "members": [{"member": "MgCl₂", "note": "[surface] + 2 Htfac → [vacancy] + Mg(tfac)₂ + 2 HCl.", "r²SCAN+rVV10": 2.11, "HSE06-D3(BJ)": 2.27, "rev-vdW-DF2": 1.9, "RPBE": 1.03, "ωB97M-V": 2.06}, {"member": "NiCl₂", "note": "[surface] + 2 Htfac → [vacancy] + Ni(tfac)₂ + 2 HCl. In r²SCAN+rVV10 another spin of Ni(tfac)₂ lies within 0.3 eV, which the other methods didn't calculate and may prefer. The Ni ion's spin changes, on which methods differ much.", "r²SCAN+rVV10": 2.65, "HSE06-D3(BJ)": 2.94, "rev-vdW-DF2": 1.82, "RPBE": 1.05, "ωB97M-V": 2.9}], "agreement": {"margin": 0.03, "all methods but RPBE": {"on_each_member's_sign": {"agree": 2, "disagree": 0}, "on_each_pair's_order": {"agree": 0, "disagree": 1}}, "all methods": {"on_each_member's_sign": {"agree": 2, "disagree": 0}, "on_each_pair's_order": {"agree": 0, "disagree": 1}}, "HSE06-D3(BJ) against r²SCAN+rVV10": {"on_each_member's_sign": {"agree": 2, "disagree": 0}, "on_each_pair's_order": {"agree": 1, "disagree": 0}, "mean_difference": 0.225, "mean_absolute_difference_as_percent_of_the_mean_size": 9.5, "mean_absolute_difference_in_changes_between_members_as_percent_of_their_mean_size": 24.1}, "rev-vdW-DF2 against r²SCAN+rVV10": {"on_each_member's_sign": {"agree": 2, "disagree": 0}, "on_each_pair's_order": {"agree": 0, "disagree": 1}, "mean_difference": -0.52, "mean_absolute_difference_as_percent_of_the_mean_size": 21.8, "mean_absolute_difference_in_changes_between_members_as_percent_of_their_mean_size": 114.8}, "ωB97M-V against r²SCAN+rVV10": {"on_each_member's_sign": {"agree": 2, "disagree": 0}, "on_each_pair's_order": {"agree": 1, "disagree": 0}, "mean_difference": 0.1, "mean_absolute_difference_as_percent_of_the_mean_size": 6.3, "mean_absolute_difference_in_changes_between_members_as_percent_of_their_mean_size": 55.6}, "RPBE against r²SCAN+rVV10": {"on_each_member's_sign": {"agree": 2, "disagree": 0}, "on_each_pair's_order": {"agree": 0, "disagree": 0, "too_close_to_tell": 1}, "mean_difference": -1.34, "mean_absolute_difference_as_percent_of_the_mean_size": 56.3, "mean_absolute_difference_in_changes_between_members_as_percent_of_their_mean_size": 96.3}}}, {"quantity": "the energy of the whole removal from the bulk crystal, in eV", "methods_and_checks": ["A model of a step in thermal atomic layer etching. Materials and reagents are varied systematically, so this pair needn't be a known or workable etch. Each value is the energy of its equation's right side less the left, so a large positive one is a very unfavourable step. What isn't in square brackets is a gas. Each gas is the one written molecule, though some would condense or form dimers, as those of Al and Ga do strongly. Plane-wave PAW DFT, with no zero-point terms. Learned potentials proposed the structures, r²SCAN+rVV10 converged them, and any other method is a single point on those. RPBE has no dispersion term, so can put a state that dispersion binds, as it does a large adsorbed molecule, far too high. This sort missed our check against the temperatures at which chlorosilanes and TiCl₄ begin to etch fluoride powders, which tests only an order. Over 17 cases, the energy of an atom's whole removal from one flat face in r²SCAN+rVV10 put 28 of 38 like pairs (74%) in the measured order, where the mark was 75% and chance gives 50%. Those cases rest on seven slabs, and no other ligand or sort of surface was tested. With two or more ligands on the atom, one search alone can miss a far lower form. "], "members": [{"member": "MgCl₂", "note": "[Mg's share of the crystal] + 2 Htfac → Mg(tfac)₂ + 2 HCl.", "r²SCAN+rVV10": 1.43, "HSE06-D3(BJ)": 1.57, "rev-vdW-DF2": 1.25, "RPBE": 0.58, "ωB97M-V": 1.37}, {"member": "NiCl₂", "note": "[Ni's share of the crystal] + 2 Htfac → Ni(tfac)₂ + 2 HCl. In r²SCAN+rVV10 another spin of Ni(tfac)₂ lies within 0.3 eV, which the other methods didn't calculate and may prefer. The Ni ion's spin changes, on which methods differ much.", "r²SCAN+rVV10": 1.84, "HSE06-D3(BJ)": 2.2, "rev-vdW-DF2": 1.11, "RPBE": 0.55, "ωB97M-V": 2.06}], "agreement": {"margin": 0.03, "all methods but RPBE": {"on_each_member's_sign": {"agree": 2, "disagree": 0}, "on_each_pair's_order": {"agree": 0, "disagree": 1}}, "all methods": {"on_each_member's_sign": {"agree": 2, "disagree": 0}, "on_each_pair's_order": {"agree": 0, "disagree": 1}}, "HSE06-D3(BJ) against r²SCAN+rVV10": {"on_each_member's_sign": {"agree": 2, "disagree": 0}, "on_each_pair's_order": {"agree": 1, "disagree": 0}, "mean_difference": 0.25, "mean_absolute_difference_as_percent_of_the_mean_size": 15.3, "mean_absolute_difference_in_changes_between_members_as_percent_of_their_mean_size": 53.7}, "rev-vdW-DF2 against r²SCAN+rVV10": {"on_each_member's_sign": {"agree": 2, "disagree": 0}, "on_each_pair's_order": {"agree": 0, "disagree": 1}, "mean_difference": -0.455, "mean_absolute_difference_as_percent_of_the_mean_size": 27.8, "mean_absolute_difference_in_changes_between_members_as_percent_of_their_mean_size": 134.1}, "ωB97M-V against r²SCAN+rVV10": {"on_each_member's_sign": {"agree": 2, "disagree": 0}, "on_each_pair's_order": {"agree": 1, "disagree": 0}, "mean_difference": 0.08, "mean_absolute_difference_as_percent_of_the_mean_size": 8.6, "mean_absolute_difference_in_changes_between_members_as_percent_of_their_mean_size": 68.3}, "RPBE against r²SCAN+rVV10": {"on_each_member's_sign": {"agree": 2, "disagree": 0}, "on_each_pair's_order": {"agree": 0, "disagree": 0, "too_close_to_tell": 1}, "mean_difference": -1.07, "mean_absolute_difference_as_percent_of_the_mean_size": 65.4, "mean_absolute_difference_in_changes_between_members_as_percent_of_their_mean_size": 107.3}}}]}